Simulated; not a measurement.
{"formula": "Mg3Ag2Ga2", "space_group": "Immm", "property": "plasma frequency and Fermi velocity", "method": {"name": "r²SCAN", "program": "The DFT code and BoltzTraP2 26.3.1", "known_error": "In our tests on 28 metals, its plasma frequencies missed the measured ones by 13% in the median and were mostly too high, most of all in the magnets Fe and FeSn, at 1.7 and 2.6 times the measured."}, "notes": ["BoltzTraP2 interpolated the bands from 1728 irreducible k-points. The sums over the Fermi surface are at 300 K, without spin–orbit coupling. The plasma frequency is Drude's, unscreened. All electrons are taken to have one mean free path λ, which isn't calculated. Correlations that make electrons heavier are left out."], "values": {"plasma_frequency_eV": 6.29, "rms_fermi_velocity_1e5_m_per_s": 10.2, "resistivity_times_mean_free_path_1e-16_ohm_m2": 13.6, "lowest_plasma_frequency_eV": 5.31, "highest_plasma_frequency_eV": 7.2, "resistivity_times_mean_free_path_along_best_axis_1e-16_ohm_m2": 11.0, "resistivity_times_mean_free_path_along_worst_axis_1e-16_ohm_m2": 17.4}, "structure": {"cell": {"a": 3.132, "b": 4.472, "c": 18.37}, "sites": [["Mg", "2a", 0, 0, 0], ["Mg", "4j", 0.5, 0, 0.2979], ["Ag", "4j", 0.5, 0, 0.1427], ["Ga", "4i", 0, 0, 0.4315]], "relaxed_in": "r²SCAN", "starting_structure": "a calculated one from the Alexandria database"}, "ground_state": {"method": "r²SCAN", "program": "dft", "energy_above_hull_meV_per_atom": 42, "magnetic_order": "none"}, "notes_on_the_results": {"notes": ["The plasma frequency is 7.20 eV along a, 6.20 along b and 5.31 along c, with a root mean square of 6.29. On their own k-mesh, these sums have 0.27 states per eV and atom at the Fermi level.", "The resistivity times λ is 11.0 × 10⁻¹⁶ Ω m² along a, 13.7 along b and 17.4 along c, with a harmonic mean of 13.6."]}, "run_times": {"this_property": ["r²SCAN single point with band energies (7 atoms, 400 k-points, bands at 120 k-points): 18 s on 4 vCPUs (Intel Xeon).", "r²SCAN single point with band energies, 6 runs (7 atoms, 400 k-points): from 9 s (bands at 320 k-points) to 20 s (bands at 1,728 k-points) on 16 vCPUs (AMD EPYC), summing to 74 s.", "BoltzTraP2, band interpolation and Boltzmann transport, 4 runs (7 atoms, 6 bands): from 17 s (686 irreducible k-points) to 33 s (1,728 irreducible k-points) on 4 vCPUs (AMD EPYC), summing to 86 s.", "Together these used 27 vCPU-minutes."]}}